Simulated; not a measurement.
{"formula": "ZrMn2GeC", "space_group": "Cmcm", "property": "Bader charges", "method": {"name": "r²SCAN, with Bader's analysis of the density", "program": "our DFT code", "known_error": "In our tests on over 100 crystals, our DFT code's and VASP's mean charges of an element differed by 0.01 e in the median, and by about 0.3 e at most, in perchlorates, where our DFT code's match a calculation with all the electrons."}, "notes": ["A Bader charge is not an oxidation state: in a salt it's usually smaller, and in an alloy it also counts how the atoms share the space.", "Our own script averages the atoms' charges, and gives any maximum of the density on a bond between two like atoms of a non-metal or metalloid to those atoms.", "Electrons between the atoms, as in an electride, count as an atom's unless the density has a maximum there.", "The remaining notes are on the crystal's structure and ground state.", "r²SCAN can give a metal moments that are too large, or that the real one lacks, and can choose the wrong order."], "values": {"mean_charges_e": {"Zr": 1.87, "Mn": 0.44, "Ge": -0.95, "C": -1.81}, "mean_basin_volumes_Å3": {"Zr": 13.5, "Mn": 11.9, "Ge": 18.4, "C": 13.3}}, "structure": {"cell": {"a": 3.388, "b": 11.514, "c": 7.077}, "sites": [["Zr", "4c", 0, 0.4714, 0.25], ["Mn", "8f", 0, 0.1583, 0.0503], ["Ge", "4c", 0, 0.7439, 0.25], ["C", "4a", 0, 0, 0]], "relaxed_in": "r²SCAN", "starting_structure": "a calculated one from the Alexandria database"}, "ground_state": {"method": "r²SCAN", "program": "our DFT code", "energy_above_hull_meV_per_atom": 132, "magnetic_order": "antiferromagnetic"}, "run_times": {"this_property": ["Our DFT code, r²SCAN single point with Bader charges (20 atoms, 300 k-points, spin-polarised): 1.7 min on 16 vCPUs (Intel Xeon)."]}}